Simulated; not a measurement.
{"formula": "Zn3BeTe4", "space_group": "P-43m", "property": "relaxed structure and formation energy", "method": {"name": "r²SCAN+rVV10", "program": "our DFT code", "known_error": "On compounds with a large volume per atom in our tests, it missed measured formation enthalpies by 0.06 eV per atom and volumes by 1.7% on average. Its competing phases and elements may have used any of our builds. Put on one zero, their energies agreed within 0.13 meV per atom in nine of ten, but about one magnetic run in fifty ended in another state."}, "notes": ["A learned potential took the relaxation's first steps, and DFT finished it. No distortion of lower symmetry was looked for, except any that an order of spins or orbitals brings, so the crystal may be unstable against one.", "The values with spin–orbit coupling rest on a further run, with no atom moved. All the others leave it out. In our tests on six compounds, our DFT code and VASP differed by 0.01 eV per atom on average in the coupling's effect on the formation energy.", "The hull is built from a list of measured and predicted phases of these elements, in the same method. Most of those were relaxed by a learned potential and then loosely by DFT, which in a few left the potential's cell as it was.", "The formation energy is relative to hcp Zn, hcp Be and trigonal Te.", "Our list of phases has no other structure of this formula, so none was compared.", "The gap in r²SCAN+rVV10 is typically 20 to 30% too narrow, by our tests.", "With spin–orbit coupling a gap in r²SCAN+rVV10 is usually too narrow, so it needn't be nearer the real one than the gap without."], "values": {"formation_energy_eV_per_atom": -0.504, "energy_above_hull_meV_per_atom": 12, "cohesive_energy_eV_per_atom": 2.87, "band_gap_eV": 2.29, "gap_is_direct": false, "least_direct_gap_eV": 2.32, "density_g_per_cm3": 5.58, "volume_Å3_per_atom": 26.63, "magnetic_order": "none", "formation_energy_with_spin_orbit_eV_per_atom": -0.494, "band_gap_with_spin_orbit_eV": 2.01, "least_direct_gap_with_spin_orbit_eV": 2.05, "dimensions_of_bonding": 3, "is_polar": false, "nearest_neighbours_Å": {"Be–Te": 2.48, "Zn–Te": 2.63}, "neighbours": {"Zn": "4 Te at 2.63 Å [ZnTe₄ tetrahedron, angles 107 to 114°]", "Be": "4 Te at 2.48 Å [BeTe₄ tetrahedron]", "Te": "1 Be at 2.48 Å and 3 Zn at 2.63 Å"}, "lowest_mixture_of_other_formulas": [{"formula": "ZnTe", "space_group": "F-43m", "share_of_atoms": 0.75, "formation_energy_eV_per_atom": -0.534, "structure_is_from": "the Materials Project"}, {"formula": "BeTe", "space_group": "F-43m", "share_of_atoms": 0.25, "formation_energy_eV_per_atom": -0.461, "structure_is_from": "the Materials Project"}], "energy_above_that_mixture_meV_per_atom": 12}, "structure": {"cell": {"a": 5.972}, "sites": [["Zn", "3c", 0, 0.5, 0.5], ["Be", "1a", 0, 0, 0], ["Te", "4e", 0.2393, 0.2393, 0.2393]], "relaxed_in": "r²SCAN+rVV10", "before_relaxation": {"source": "a calculated one, made by putting other elements into a structure from the Materials Project or the Crystallography Open Database and relaxing it with the learned potential PET-OMat", "space_group": "P-43m", "cell": {"a": 6.054}, "sites": [["Zn", "3c", 0, 0.5, 0.5], ["Be", "1a", 0, 0, 0], ["Te", "4e", 0.2377, 0.2377, 0.2377]]}}, "notes_on_the_results": {"notes": ["Through its 4 Te, Zn shares corners with 8 Zn (Zn–Te–Zn 107°) and 4 Be. Through its 4 Te, Be shares corners with 12 Zn.", "No moments survive from a start with parallel spins.", "The band gap is indirect, from Γ to R. The least direct gap lies at Γ."]}, "run_times": {"relaxation_and_ground_state": ["Our DFT code, r²SCAN+rVV10 single point, 3 runs (8 atoms): from 6 s (32 k-points) to 17 s (54 k-points, spin-polarised) on 4 vCPUs (Intel Xeon), summing to 30 s.", "Our DFT code, r²SCAN+rVV10 relaxation (8 atoms, 54 k-points, 5 steps): 9 s on 4 vCPUs (Intel Xeon 6975P-C).", "Our DFT code, r²SCAN+rVV10 single point with band energies, 2 runs (8 atoms, 54 k-points): 5 s (bands at 4 k-points) and 12 s (bands at 19 k-points) on 4 vCPUs.", "Our DFT code, r²SCAN+rVV10+SOC single point with band energies, 2 runs (8 atoms, 32 k-points): 5 s (bands at 7 k-points) and 9 s (with a search for the band edges over many further k-points) on 16 vCPUs.", "Together these used 7.5 vCPU-minutes."]}}